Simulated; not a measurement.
{"material": "amorphous Ge₃₁Sb₂₃Se₂₅Te₂₁", "nominal_atomic_percent": {"Ge": 31.0, "Sb": 23.0, "Se": 25.0, "Te": 21.0}, "how_its_cells_were_made": "A learned potential (a NEP) cooled 6 melts of about 100 atoms (starting temperature 1200 K) at 0.7 K/ps, under 0.3 GPa, and another, PET-MAD, annealed them. VASP, in r²SCAN+rVV10 without spin, then relaxed each glass's atoms and volume at 0 K. The melts were cooled under a load, which was chosen to bring six trial glasses near their measured densities. So fast a quench leaves more disorder than a real glass has, and the composition may really crystallise or unmix.", "cell": "Number 4 of 6. One cell's values scatter about the glass's.", "atoms_in_the_cell": {"Ge": 32, "Sb": 24, "Se": 26, "Te": 22}, "structure": {"method": "A learned potential's quench, last relaxed in r²SCAN+rVV10 by our DFT code.", "cubic_cell_side_angstrom": 14.612, "positions_angstrom": {"Ge": [[3.75, 3.45, 1.96], [6.58, 6.45, 6.92], [13.24, 4.72, 12.78], [10.73, 14.29, 8.31], [12.34, 10.91, 5.42], [13.83, 8.92, 5.75], [1.81, 11.4, 0.95], [6.87, 1.66, 3.25], [13.14, 6.65, 6.42], [3.3, 7.31, 10.07], [5.12, 11.13, 0.17], [10.11, 3.3, 12.67], [6.09, 7.69, 0.82], [11.66, 4.9, 5.33], [4.52, 3.79, 11.71], [8.52, 4.12, 0.59], [0.71, 6.57, 10.63], [7.92, 1.38, 10.61], [0.79, 2.68, 3.71], [11.4, 4.96, 9.65], [4.3, 1.48, 9.36], [2.24, 7.5, 7.74], [9.49, 2.77, 7.03], [14.05, 12.0, 3.93], [12.32, 12.58, 14.15], [4.76, 10.59, 7.17], [1.49, 4.98, 4.52], [2.6, 6.05, 14.14], [5.62, 7.35, 9.08], [12.72, 4.69, 3.03], [2.55, 14.09, 6.73], [13.7, 8.42, 9.86]], "Sb": [[9.39, 8.62, 13.95], [9.75, 8.46, 6.12], [9.78, 7.56, 2.12], [1.22, 9.05, 3.94], [10.59, 13.2, 12.0], [2.77, 12.5, 11.28], [7.02, 14.11, 7.25], [4.03, 5.59, 3.72], [7.41, 5.95, 2.32], [12.22, 10.5, 11.03], [6.54, 14.39, 14.21], [14.55, 12.79, 10.8], [8.99, 10.51, 8.11], [7.78, 6.33, 10.46], [5.33, 12.84, 3.9], [0.46, 1.66, 8.67], [3.05, 0.27, 12.85], [9.02, 4.5, 4.83], [14.01, 14.26, 2.6], [12.46, 0.51, 10.84], [3.43, 7.9, 1.27], [8.68, 11.09, 0.6], [0.75, 5.3, 7.09], [6.47, 10.01, 2.17]], "Se": [[6.38, 9.73, 8.89], [11.05, 5.79, 12.07], [12.0, 3.2, 6.95], [5.09, 0.3, 5.5], [7.42, 13.88, 2.67], [13.73, 2.82, 1.96], [4.45, 6.05, 12.72], [5.51, 0.52, 11.89], [13.96, 10.2, 2.35], [3.87, 13.06, 0.79], [12.0, 7.33, 8.48], [10.24, 2.42, 10.25], [6.96, 11.76, 13.26], [10.2, 10.5, 4.45], [13.82, 4.48, 10.32], [7.05, 4.02, 11.46], [2.68, 1.47, 2.86], [2.72, 1.96, 7.3], [2.09, 3.87, 0.27], [6.91, 8.07, 13.24], [8.77, 13.57, 9.65], [7.33, 8.03, 5.25], [8.65, 5.7, 8.01], [0.3, 13.68, 8.23], [6.64, 11.47, 5.74], [6.63, 1.93, 8.37]], "Te": [[9.47, 0.16, 5.86], [1.51, 2.05, 11.28], [0.32, 13.13, 13.96], [6.0, 2.65, 0.72], [14.07, 0.93, 5.13], [11.42, 13.38, 1.93], [9.22, 0.54, 13.68], [9.65, 9.19, 10.54], [0.09, 6.4, 2.79], [11.29, 5.47, 0.95], [11.81, 11.72, 7.88], [4.16, 13.29, 8.9], [9.45, 2.59, 2.7], [3.81, 8.19, 5.75], [3.87, 4.81, 9.23], [5.52, 4.29, 5.69], [0.44, 7.27, 13.2], [0.55, 9.65, 7.94], [12.41, 9.91, 13.83], [3.18, 9.72, 13.64], [12.54, 1.99, 13.29], [1.9, 11.68, 4.87]]}}, "density": {"method": "The volume that VASP's r²SCAN+rVV10 gave after the learned potential's quench.", "known_error": "It was about 4% under the measured density in 32 chalcogenide glasses and films.", "g_per_cm3": 5.38}, "thermal_conductivity": {"method": "Calculated by the harmonic theory of Allen and Feldman, in r²SCAN+rVV10 without spin, by our plane-wave PAW DFT code. That relaxed the cell's atoms again at its volume, to 0.003 eV/Å, and found its force constants by perturbation theory, at 300 eV and Γ. They were interpolated to 4×4×4 wavevectors, with the long-ranged forces of the Born charges. A mode's diffusivity sums its couplings to the others by the heat flux, and we gave that sum's delta function a Gaussian's standard deviation of 0.33 meV, which is four spacings of the lower half of the modes. The modes have Bose–Einstein statistics, and the structure is frozen at every temperature. Anharmonicity, the long free paths of sound waves, any electrons' heat and a film's interfaces are left out.", "known_error": "It usually reads low, and it failed its check on changes. For about 35 chalcogenide glasses and films at room temperature, it gave a median of about 0.75 of the measured value, and 0.6 to 1.15 for eight in ten. Most bulk selenides read about 0.7, as did Ge₂Sb₂Te₅, the best-measured film, while one laboratory's films and two Te-rich glasses mostly read high. It followed the changes among bulk Ge–Ga–Se glasses, but among like tellurides it did worse than assuming none. Other temperatures are unchecked, and many such glasses soften or crystallise below 600 K.", "at_300_k_w_per_m_k": 0.174, "along_x_y_and_z_at_300_k_w_per_m_k": [0.207, 0.168, 0.146], "by_temperature_w_per_m_k": {"100 K": 0.159, "150 K": 0.167, "200 K": 0.171, "250 K": 0.173, "300 K": 0.174, "400 K": 0.175, "500 K": 0.175, "600 K": 0.175}}, "dielectric_response": {"method": "Perturbation theory in r²SCAN+rVV10 by our DFT code, on one shifted k-point, with the ions' part from the harmonic modes at Γ. One soft mode can dominate that part in a cell.", "known_error": "These weren't checked against measurements, and defect levels in a quenched cell's gap can inflate them. In 99 chalcogenide cells the electronic constant was a median 6% above that of a method in VASP, and the static one 9%. In this cell, the program warned that the k-points may be too few for this response.", "electronic_dielectric_constant": 20.0, "static_dielectric_constant": 39.8, "mean_born_charges_e": {"Ge": 2.04, "Sb": 1.88, "Se": -2.64, "Te": -1.9}}, "run_times": ["r²SCAN+rVV10 relaxation, perturbation theory with a field and Allen–Feldman sums in our DFT code (104 atoms): 985 s on 16 vCPUs (AMD EPYC)."]}